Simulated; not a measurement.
{"material": "an amorphous solid of 64.0% SiO₂, 36.0% Li₂O by moles", "nominal_atomic_percent": {"Li": 24.0, "O": 54.67, "Si": 21.33}, "how_its_cells_were_made": "The learned potential PET-MAD-S 1.6 cooled 6 melts of about 100 atoms (starting temperature 3400 to 4400 K) at 93 to 120 K/ps, with its pressure corrected to DFT's, to 45% of their starting temperature, and then to 300 K in a few ps. VASP, in r²SCAN+rVV10 without spin, then relaxed each glass's atoms and volume at 0 K. Springs kept the hot anions from pairing. So fast a quench leaves more disorder than a real glass has, and the composition may really crystallise or unmix.", "cell": "Number 4 of 6. One cell's values scatter about the glass's.", "atoms_in_the_cell": {"Li": 24, "O": 54, "Si": 21}, "structure": {"method": "A learned potential's quench, last relaxed in r²SCAN+rVV10 by our DFT code.", "cubic_cell_side_angstrom": 10.465, "positions_angstrom": {"Li": [[6.05, 3.8, 8.79], [0.41, 9.94, 2.11], [0.37, 9.73, 4.91], [8.08, 10.01, 5.31], [8.92, 9.32, 8.38], [2.92, 0.9, 3.04], [9.31, 7.65, 0.85], [6.98, 1.46, 9.35], [1.62, 0.07, 7.32], [2.11, 1.53, 0.44], [9.78, 5.0, 7.06], [1.78, 7.79, 7.14], [9.78, 6.73, 8.89], [4.57, 1.91, 7.25], [10.16, 1.05, 8.77], [3.6, 6.59, 2.81], [4.42, 4.57, 5.25], [4.13, 5.84, 0.25], [2.83, 9.08, 1.78], [7.76, 8.55, 2.68], [6.93, 5.74, 3.02], [4.61, 3.3, 0.39], [5.44, 7.69, 4.83], [1.96, 2.88, 6.85]], "O": [[3.77, 3.69, 6.78], [9.13, 9.37, 1.45], [0.55, 6.95, 2.23], [4.08, 10.43, 4.56], [6.08, 1.21, 3.32], [8.92, 2.94, 6.6], [0.12, 6.9, 7.11], [3.18, 2.37, 1.8], [2.66, 8.75, 9.07], [6.56, 3.04, 10.44], [6.86, 2.87, 5.08], [4.33, 4.34, 9.36], [3.42, 0.7, 8.12], [0.64, 7.7, 10.27], [8.21, 7.4, 9.75], [10.1, 7.76, 4.58], [8.46, 6.8, 2.72], [9.59, 0.76, 5.09], [6.81, 5.58, 0.77], [4.21, 4.85, 1.82], [0.34, 9.75, 8.64], [6.05, 5.68, 4.69], [1.36, 5.23, 0.32], [1.59, 10.13, 0.59], [9.24, 1.42, 1.37], [4.87, 9.94, 9.99], [10.25, 5.19, 3.97], [1.88, 4.24, 8.39], [6.87, 4.54, 7.05], [9.86, 4.86, 8.92], [6.48, 2.09, 7.64], [2.93, 7.24, 1.15], [0.51, 2.84, 10.34], [6.89, 0.19, 1.0], [0.6, 1.64, 7.22], [0.36, 3.02, 2.53], [8.53, 0.38, 9.54], [8.71, 8.81, 6.57], [8.46, 6.19, 5.88], [6.28, 8.11, 1.02], [5.53, 6.87, 9.38], [0.65, 3.04, 5.16], [2.01, 9.26, 5.95], [4.57, 3.25, 3.87], [3.65, 7.85, 4.23], [6.52, 9.19, 4.08], [3.67, 6.24, 7.65], [2.31, 4.35, 3.58], [4.69, 8.79, 7.66], [6.86, 3.69, 2.57], [1.88, 9.78, 3.38], [8.89, 4.02, 1.02], [6.13, 7.02, 6.81], [4.69, 9.84, 2.14]], "Si": [[3.46, 4.61, 8.06], [7.29, 2.99, 6.62], [6.11, 2.76, 3.68], [3.52, 3.7, 2.65], [5.68, 9.62, 0.86], [2.86, 9.21, 4.59], [5.4, 10.23, 3.62], [9.89, 6.66, 3.37], [1.45, 6.75, 0.89], [8.51, 0.14, 0.66], [3.89, 9.77, 8.68], [0.72, 4.34, 9.56], [6.83, 6.99, 10.39], [10.12, 1.95, 5.98], [4.97, 7.22, 7.9], [7.26, 4.02, 1.0], [6.9, 5.83, 6.03], [9.96, 2.83, 1.19], [0.75, 3.92, 3.8], [1.25, 9.19, 9.79], [9.48, 7.51, 6.12]]}}, "density": {"method": "The volume that VASP's r²SCAN+rVV10 gave after the learned potential's quench.", "known_error": "It was 4% from the measured density (root mean square) in 45 oxide glasses and dense films.", "g_per_cm3": 2.35}, "thermal_conductivity": {"method": "Calculated by the harmonic theory of Allen and Feldman, in r²SCAN+rVV10 without spin, by our plane-wave PAW DFT code. That relaxed the cell's atoms again at its volume, to 0.003 eV/Å, and found its force constants by perturbation theory, at 500 eV and Γ. They were interpolated to 4×4×4 wavevectors, with the long-ranged forces of the Born charges. A mode's diffusivity sums its couplings to the others by the heat flux, and we gave that sum's delta function a Gaussian's standard deviation of 1.4 meV, which is four spacings of the lower half of the modes. The modes have Bose–Einstein statistics, and the structure is frozen at every temperature. Anharmonicity, the long free paths of sound waves, any electrons' heat and a film's interfaces are left out.", "known_error": "It usually reads low, and it failed its check on films. For about 55 bulk oxide glasses at room temperature, it gave a median 0.8 of the measured value, and 0.65 to 1.1 for eight in ten. About a quarter of those were measured as diffusivities, which we multiplied by our own heat capacities. For 19 oxide and nitride films the median was 0.8 too, but that range was 0.5 to 1.6, and it predicted the changes between one laboratory's films no better than assuming none. In–Zn and In–Ga–Zn oxides read 0.45 to 0.75, and no oxide of Hf or Zr could be checked. Other temperatures are nearly unchecked, and the cold values can be much lower still, as Si₃N₄'s was at 100 K.", "at_300_k_w_per_m_k": 1.07, "along_x_y_and_z_at_300_k_w_per_m_k": [1.08, 1.05, 1.08], "by_temperature_w_per_m_k": {"100 K": 0.49, "150 K": 0.714, "200 K": 0.874, "250 K": 0.987, "300 K": 1.07, "400 K": 1.18, "500 K": 1.24, "600 K": 1.28}}, "dielectric_response": {"method": "Perturbation theory in r²SCAN+rVV10 by our DFT code, on a shifted 2×2×2 mesh, with the ions' part from the harmonic modes at Γ. One soft mode can dominate that part in a cell.", "known_error": "These weren't themselves checked against measurements. In 356 oxide cells both constants were a median 2% above those of a method in VASP, whose static constant erred by about 25% against measured oxides. That one was 1.6 to 1.8 times too high for five of nine films with much La or Zr, and only 0.4 to 0.6 of the four highest measured constants, those of Nb₂O₅, SrTa₂O₆, LaLuO₃ and a bismuth borate.", "electronic_dielectric_constant": 2.4, "static_dielectric_constant": 6.15, "mean_born_charges_e": {"Li": 1.04, "O": -1.65, "Si": 3.07}}, "run_times": ["r²SCAN+rVV10 relaxation, perturbation theory with a field and Allen–Feldman sums in our DFT code (99 atoms): 391 s on 16 vCPUs (AMD EPYC)."]}